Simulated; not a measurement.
{"property": "core-level binding energies and their shifts (XPS)", "surface": "bare In₀.₅Ga₀.₅As(110)", "species": "O3 (ozone), after a reaction on the surface. It is split into O2 (bonded to the surface's As and Ga) and O (bonded to the surface's As and Ga). Within the adsorbate 1 O–O bond opened. Within the slab 1 As–Ga bond opened.", "structure_from": "r²SCAN+rVV10 in our DFT code relaxed it, after a search with a learned potential. That search was for the whole adsorbate and met this product on the way, so other products may lie lower, and the barrier to it wasn't calculated. In that functional it lies at -4.82 eV from the clean slab and the free adsorbate.", "series": ["Core levels of the products of the adsorption of oxidants on bare In₀.₅Ga₀.₅As(110), changing the oxidant", "Core levels of the products of the adsorption of O3 on the bare (110) faces of zinc-blende semiconductors, changing the compound"], "slab": "The slab was cut from the bulk crystal, with 5 atomic layers and a bare, relaxed back. The lowest 2 are held. Here its cell has 30 As, 15 In, 15 Ga and 3 O in all, on 1.46 nm², which makes 0.69 of the added species per nm². The alloy is modelled as ordered, with alternate cube planes of In and Ga, so that the two alternate along the face's chains.", "definition": "A binding energy is the energy that takes one electron out of that atom's core shell, with the other electrons relaxed and the nuclei held, as in the main line of an X-ray photoelectron spectrum (XPS). It counts from the clean face's vacuum level, with the substrate's own lines held where they are on the clean face, as spectra are aligned in practice. A measured spectrum counts from the sample's Fermi level, and so lies several eV lower, so it's the distances between the lines here, the substrate's included, that compare with one. A shift is this line less the other, so that a positive one is a higher binding energy. Its initial-state part is the change in the depth of the shell's Kohn–Sham level without a hole, and its final-state part is the rest, which is negative where the hole is better screened. Satellites, multiplets and vibrations are left out.", "method": "Plane-wave PAW DFT in VASP 6.6.1, in r²SCAN, HSE06 and PBEsol, all on that one structure, with a cutoff of 450 eV, real-space projectors, Gaussian smearing of 0.05 eV, a shifted 2×2 mesh, and the Coulomb kernel cut off across the vacuum. The PAW files are As_GW, In_d, Ga_d and O. Each energy is the difference of two self-consistent total energies, with and without the hole (ΔSCF). The hole is spherical and has no spin, and the rest of the core is frozen. The runs have no spin. The electron leaves the slab. Our own classical correction turns the thin slab, with a hole in every cell, into a thick solid with one hole. It treats the hole as a charge in a layered dielectric (after Komsa and Pasquarello, Phys. Rev. Lett. 110, 095505, 2013), whose permittivity is the slab's own answer to a field in r²SCAN. With a hole the bands' fillings are held, with few or no empty bands, so VASP's warnings of too few bands and of their order are expected. The energy is minimised until a step gains under 3 meV, or for at most 16 steps (twice, if those still gain over 30), in PBEsol from the ground state's orbitals, and then in each other functional from the last one's. That aims at the state which grows out of the ground state, though where the hole pulls an empty level down, electrons can drift into it. HSE06 took one point of that mesh, plus r²SCAN's change from there to the whole mesh. Charges are Bader's, from critic2, and count the hole's own. They're only a rough guide to a shift, since a hole makes its atom's basin swell, and the border between two atoms of one element moves easily. So a species' gain of Bader electrons overstates what the hole draws from the slab, most of all where its atom is bonded to the surface. A bond here is a distance within about 0.4 Å of the sum of two covalent radii.", "scale": "The calculation gives only differences, so each functional is made to match one measured line of each element, which no shift depends on: O 1s at 539.9 eV in H2O gas (as given by Ozaki et al., 2016); Ga 2p3/2 at 1116.4 eV from the Fermi level in gallium (as given by the X-Ray Data Booklet), with HSE06 made to match r²SCAN on GaMe3 gas instead; As 3d5/2 at 41.7 eV from the Fermi level in arsenic (as given by the X-Ray Data Booklet), with HSE06 made to match r²SCAN on AsH3 gas instead; In 3d5/2 at 443.9 eV from the Fermi level in indium (as given by the X-Ray Data Booklet), with HSE06 made to match r²SCAN on InMe3 gas instead. ", "known_errors": "Our lab check was on bare and ended faces of Si, Ge, diamond and SiC, small organic molecules on Si and Ge, and bare III–V faces. r²SCAN missed 31 measured shifts between two lines of one element in one sample by 0.12 eV on average, or 25% of their mean size (HSE06 by 0.12 eV and PBEsol by 0.14 eV), and by 0.6 at most, and had the right sign in 24 of the 25 of 0.2 eV or more. It missed 6 distances between lines of unlike elements by 0.17 eV on average, or 0.06% (HSE06 by 0.16 eV and PBEsol by 0.24 eV), and by 0.3 at most. In a change of those from one species or surface to another it missed by 0.23 eV, or 25% of the changes' mean size. That met our own marks. It had no case like this one, with such a species on this sort of substrate, so these values' errors may be larger. The scale of Ga, As and In is set in a metallic crystal, and carries over to other materials less well. On such scales r²SCAN's binding energies of gases were off from measurements by -0.1 to +0.1 eV for Sn, -1.2 to -0.3 eV for Ti, -1.1 to -0.3 eV for Cr, +0.3 to +0.4 eV for Fe and +0.2 to +0.9 eV for Co (at most 0.3%), and no other element was tested. A distance between such a line and another element's has that error too, and shifts between like compounds should be surer. On the molecules by which we chose the PAW files, r²SCAN's shifts differed on average from those of all-electron PySCF, whose whole core relaxes, by 0.03 eV for O (2%; 8 molecules; 0.05 eV in the final-state part alone), 0.04 eV for Ga (2%; 4 molecules; 0.29 eV in the final-state part alone), 0.07 eV for As (3%; 3 molecules; 0.03 eV in the final-state part alone) and 0.04 eV for In (2%; 3 molecules; 0.08 eV in the final-state part alone). In tests on a few insulators and semiconductors, a line moved by 0.03 eV on average and 0.16 at most with the holes twice as far apart, at the same coverage (21 holes, in PBEsol); by 0.03 eV on average and 0.10 at most with a thicker slab (9 holes, in PBEsol); by 0.01 eV on average and 0.08 at most with a finer k-mesh (15 holes, in PBEsol); by 0.03 eV on average and 0.13 at most with a cutoff of 600 eV and exact projectors (9 holes, in r²SCAN). Between our thin slabs of one compound, the distance of the substrate's own lines from each other varies by up to about 0.4 eV (0.7 in SrTiO₃). No shift of a surface species from a free molecule was checked against measurements, and such a one also has the error of the face's vacuum level. The lines are for this coverage, and include the field of the species in the other cells. In three PBEsol tests outside metals, a quarter of the coverage moved a line by 0.14 to 0.37 eV, or 14 to 27% of the species' change to the vacuum level. A line also depends on its structure: bonds 0.02 Å shorter moved one molecule's Hf 4f by 0.22 eV.", "substrate": {"about": "Its own lines are of a hole on one atom near the clean slab's middle, which is only 4 Å under its outermost atoms, moved by their initial-state shifts to the mean of that element's atoms there.", "binding_energy_eV": {"In 3d5/2": {"r²SCAN": 449.01, "HSE06": 448.97, "PBEsol": 448.91}, "Ga 2p3/2": {"r²SCAN": 1121.79, "HSE06": 1121.81, "PBEsol": 1121.62}, "As 3d5/2": {"r²SCAN": 45.48, "HSE06": 45.52, "PBEsol": 45.56}}, "electronic_permittivity_in_the_slab's_middle_in_r²SCAN": 12.9, "change_of_the_vacuum_level_from_the_clean_face's_in_r²SCAN_eV": -0.05}, "lines": [{"line": "O 1s", "atom": "O1", "which_is": "O, bonded to As and 2 Ga of the surface", "atoms_like_it_with_itself": 1, "bond_lengths_ang": {"surface As": [1.85], "surface Ga": [1.9, 2.11]}, "height_over_the_clean_face's_outermost_heavy_atom_ang": -1.2, "binding_energy_eV": {"r²SCAN": 535.56, "HSE06": 535.49, "PBEsol": 535.61}, "shifts": [{"from": "free O3's O bonded to O", "eV": {"r²SCAN": -6.19, "HSE06": -6.26, "PBEsol": -6.16}, "initial-state_part_in_r²SCAN_eV": -2.4, "final-state_part_in_r²SCAN_eV": -3.79}], "in_r²SCAN": {"bader_charge_without_and_with_the_hole_e": [-1.23, -0.79], "species'_gain_of_bader_electrons_with_the_hole": 0.51, "correction_for_the_hole's_images_already_included_eV": 1.93}}, {"line": "O 1s", "atom": "O2", "which_is": "O in O2, bonded to O, and to Ga of the surface", "atoms_like_it_with_itself": 1, "bond_lengths_ang": {"O": [1.47], "surface Ga": [1.95]}, "height_over_the_clean_face's_outermost_heavy_atom_ang": -0.5, "doubt": "Its energy was slow to settle, probably as electrons drifted into a level that the hole pulls down. So every functional's value may include some or all of that transfer, and a measured line may be split, or lie higher. ", "binding_energy_eV": {"r²SCAN": 535.95, "HSE06": 536.02, "PBEsol": 536.02}, "shifts": [{"from": "free O3's O bonded to O", "eV": {"r²SCAN": -5.8, "HSE06": -5.73, "PBEsol": -5.76}, "initial-state_part_in_r²SCAN_eV": -1.83, "final-state_part_in_r²SCAN_eV": -3.97}], "in_r²SCAN": {"bader_charge_without_and_with_the_hole_e": [-0.65, -0.44], "species'_gain_of_bader_electrons_with_the_hole": 0.64, "correction_for_the_hole's_images_already_included_eV": 1.93}}, {"line": "O 1s", "atom": "O3", "which_is": "O in O2, bonded to O, and to As of the surface", "atoms_like_it_with_itself": 1, "bond_lengths_ang": {"O": [1.47], "surface As": [1.79]}, "height_over_the_clean_face's_outermost_heavy_atom_ang": 0.7, "doubt": "Its energy was slow to settle, probably as electrons drifted into a level that the hole pulls down. So every functional's value may include some or all of that transfer, and a measured line may be split, or lie higher. ", "binding_energy_eV": {"r²SCAN": 536.55, "HSE06": 536.59, "PBEsol": 536.58}, "shifts": [{"from": "free O3's O bonded to O", "eV": {"r²SCAN": -5.2, "HSE06": -5.16, "PBEsol": -5.19}, "initial-state_part_in_r²SCAN_eV": -1.4, "final-state_part_in_r²SCAN_eV": -3.8}], "in_r²SCAN": {"bader_charge_without_and_with_the_hole_e": [-0.6, -0.39], "species'_gain_of_bader_electrons_with_the_hole": 0.66, "correction_for_the_hole's_images_already_included_eV": 1.96}}, {"line": "Ga 2p3/2", "atom": "Ga4", "which_is": "surface Ga bonded to 3 As, and to 2 O of the species", "atoms_like_it_with_itself": 1, "bond_lengths_ang": {"As": [2.47, 2.57, 2.58], "species O": [1.95, 2.11]}, "height_over_the_clean_face's_outermost_heavy_atom_ang": -2.1, "binding_energy_eV": {"r²SCAN": 1121.92, "HSE06": 1122.01, "PBEsol": 1121.7}, "shifts": [{"from": "the substrate's own line", "eV": {"r²SCAN": 0.13, "HSE06": 0.19, "PBEsol": 0.08}, "initial-state_part_in_r²SCAN_eV": -0.27, "final-state_part_in_r²SCAN_eV": 0.4}], "in_r²SCAN": {"bader_charge_without_and_with_the_hole_e": [1.2, 1.22], "correction_for_the_hole's_images_already_included_eV": 1.84}}, {"line": "As 3d5/2", "atom": "As5", "which_is": "surface As bonded to In, and to 2 O of the species", "atoms_like_it_with_itself": 1, "bond_lengths_ang": {"In": [2.67], "species O": [1.79, 1.85]}, "height_over_the_clean_face's_outermost_heavy_atom_ang": 0.5, "binding_energy_eV": {"r²SCAN": 47.43, "HSE06": 47.53, "PBEsol": 47.32}, "shifts": [{"from": "the substrate's own line", "eV": {"r²SCAN": 1.95, "HSE06": 2.01, "PBEsol": 1.75}, "initial-state_part_in_r²SCAN_eV": 1.36, "final-state_part_in_r²SCAN_eV": 0.59}], "in_r²SCAN": {"bader_charge_without_and_with_the_hole_e": [0.89, 0.88], "correction_for_the_hole's_images_already_included_eV": 1.96}}, {"line": "Ga 2p3/2", "atom": "Ga6", "which_is": "surface Ga bonded to 2 As, and to O of the species", "atoms_like_it_with_itself": 1, "bond_lengths_ang": {"As": [2.36, 2.37], "species O": [1.9]}, "height_over_the_clean_face's_outermost_heavy_atom_ang": -1.1, "binding_energy_eV": {"r²SCAN": 1122.26, "HSE06": 1122.33, "PBEsol": 1122.04}, "shifts": [{"from": "the substrate's own line", "eV": {"r²SCAN": 0.47, "HSE06": 0.52, "PBEsol": 0.41}, "initial-state_part_in_r²SCAN_eV": 0.17, "final-state_part_in_r²SCAN_eV": 0.3}], "in_r²SCAN": {"bader_charge_without_and_with_the_hole_e": [0.88, 0.85], "correction_for_the_hole's_images_already_included_eV": 1.9}}], "agreement_of_the_functionals": {"shifts_whose_sign_they_agree_on": 5, "shifts_whose_sign_they_disagree_on": 0, "other_shifts_within_0.1_eV_of_zero_in_one_or_more": 1, "their_mean_span": "0.11 eV, or 3% of the shifts' mean size"}, "clean_face's_top_atoms'_binding_energies_in_r²SCAN_eV": ["As bonded to Ga and 2 In, 0.0 Å deep: 45.30", "Ga bonded to 3 As, 0.8 Å deep: 1121.99", "As bonded to 2 Ga and In, 0.2 Å deep: 45.30"], "structure": {"about": "In Å, with z along the outward normal. The atoms with lines are numbered, and the rest of the species and the slab's nearest atoms follow.", "cell_ang": [[10.16, 0.0, 0.0], [-0.061, 14.347, 0.0], [0.0, 0.0, 20.0]], "atoms": ["O1 0.00 0.00 0.00", "O2 2.53 0.42 0.70", "O3 1.70 0.59 1.90", "Ga4 1.64 0.91 -0.97", "As5 0.36 -0.59 1.71", "Ga6 -1.89 0.19 0.07", "As -2.54 2.17 1.17", "As -2.59 -1.60 -1.33", "As 0.87 3.26 -1.06", "As 4.16 0.99 -1.48", "As 0.99 -0.24 -3.18", "In 2.07 -2.38 0.70", "In 5.14 2.45 0.38", "In -1.76 3.35 -1.09", "In -1.62 -0.23 -3.35"]}, "run_times": ["the ground state of a slab in VASP, in PBEsol and then r²SCAN, with its answer to a field (63 atoms): 873 s on 16 vCPUs (Intel Xeon).", "the ground state of a slab in VASP, in PBEsol and then r²SCAN and then HSE06 (63 atoms): 1,387 s on 16 vCPUs (Intel Xeon).", "a core hole of a slab in VASP, in PBEsol and then r²SCAN, 6 runs (63 atoms): 414 to 640 s each on 16 vCPUs (AMD EPYC).", "a core hole of a slab in VASP, in PBEsol and then r²SCAN and then HSE06, 6 runs (63 atoms): 685 to 1,171 s each on 16 vCPUs (AMD EPYC, Intel Xeon)."]}